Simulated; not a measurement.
{"formula": "V2MoO8", "space_group": "Cm", "property": "orbital make-up of the electronic states", "method": {"name": "r²SCAN+rVV10, with Löwdin's projections of the states", "program": "our DFT code", "known_error": "In our tests on 61 crystals, our DFT code and VASP agreed within 0.05 eV on a centre and 1 point on a share nine times in ten, but another choice of orbitals often changes a share by 10 to 60% of itself, and typically moves a centre by 0.1 eV, or by 0.3 for an early metal's d and 0.7 for a metal's p."}, "notes": ["Our DFT code projects the states on free atoms' orbitals, made orthogonal by Löwdin's method, and our own script averages over energy, so counts and shares are approximate.", "A shell's centre is the mean energy of the middle 80% of its filled states, over all its element's atoms, and its marks are the means around their 10% and 90% points. Its count includes its share of the bonds, so a formally empty shell has one too.", "What a shell has below the lowest energy that is counted, as in the 2s bands of N, O and F, is left out, so its count can be short.", "Energies are from the valence-band top, and states are counted down to −12 eV. A shell may have gaps between its marks, so its centre is a mean and needn't be a level. Weight in a distant band can pull a mark far out, and the centre too.", "The shares of the highest filled and the lowest empty state are means over any states that are degenerate with them. Those within 0.3 eV can differ, since a flatter band nearby can outweigh that state.", "The rest of the states lies in shells that aren't named, such as most elements' outer s, or in no orbital, as between the atoms. Most metals' empty p shells aren't projected on, so their neighbours' counts and shares take in part of that weight.", "The remaining notes are on the crystal's structure and ground state.", "The gap in r²SCAN+rVV10 is typically 20 to 30% too narrow, by our tests."], "values": {"filled_shells": {"V 3d": {"electrons_per_atom": 2.9, "centre_eV": -3.38, "lower_mark_eV": -5.0, "upper_mark_eV": -1.7}, "Mo 4d": {"electrons_per_atom": 3.3, "centre_eV": -4.63, "lower_mark_eV": -6.1, "upper_mark_eV": -2.8}, "O 2p": {"electrons_per_atom": 4.7, "centre_eV": -2.58, "lower_mark_eV": -5.0, "upper_mark_eV": -0.7}}, "shares_within_0.3_eV_of_the_valence_band_top_percent": {"O 2p": 97, "V 3d": 2, "the rest": 1}, "shares_within_0.3_eV_of_the_conduction_band_bottom_percent": {"Mo 4d": 45, "V 3d": 43, "O 2p": 12, "the rest": 1}, "shares_of_the_highest_filled_state_percent": {"O 2p": 99, "V 3d": 1, "the rest": 1}, "shares_of_the_lowest_empty_state_percent": {"V 3d": 49, "Mo 4d": 44, "O 2p": 6}}, "structure": {"cell": {"a": 18.887, "b": 3.633, "c": 4.149, "beta": 89.89}, "sites": [["V", "2a", 0, 0, 0], ["V", "2a", 0.3788, 0, 0.7864], ["Mo", "2a", 0.1889, 0, 0.8064], ["O", "2a", 0.0019, 0, 0.3804], ["O", "2a", 0.0907, 0, 0.891], ["O", "2a", 0.1891, 0, 0.3983], ["O", "2a", 0.2881, 0, 0.8865], ["O", "2a", 0.3781, 0, 0.4059], ["O", "2a", 0.4812, 0, 0.9015], ["O", "2a", 0.6897, 0, 0.9081], ["O", "2a", 0.8983, 0, 0.8864]], "relaxed_in": "r²SCAN+rVV10", "starting_structure": "a calculated one from the Alexandria database"}, "ground_state": {"method": "r²SCAN+rVV10", "program": "our DFT code", "energy_above_hull_meV_per_atom": 27, "magnetic_order": "none"}, "run_times": {"this_property": ["Our DFT code, r²SCAN+rVV10 single point with density of states (11 atoms, 294 k-points, 3,584-point k-mesh for the density of states): 67 s on 16 vCPUs (AMD EPYC)."]}}